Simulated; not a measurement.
{"formula": "Lu2Au", "space_group": "Pnma", "property": "plasma frequency and Fermi velocity", "method": {"name": "r²SCAN", "program": "The DFT code and BoltzTraP2 26.3.1", "known_error": "In our tests on 28 metals, its plasma frequencies missed the measured ones by 13% in the median and were mostly too high, most of all in the magnets Fe and FeSn, at 1.7 and 2.6 times the measured."}, "notes": ["BoltzTraP2 interpolated the bands from 840 irreducible k-points. The sums over the Fermi surface are at 300 K, without spin–orbit coupling. The plasma frequency is Drude's, unscreened. All electrons are taken to have one mean free path λ, which isn't calculated. Correlations that make electrons heavier are left out."], "values": {"plasma_frequency_eV": 2.21, "rms_fermi_velocity_1e5_m_per_s": 3.05, "resistivity_times_mean_free_path_1e-16_ohm_m2": 34.4, "lowest_plasma_frequency_eV": 1.72, "highest_plasma_frequency_eV": 2.74, "resistivity_times_mean_free_path_along_best_axis_1e-16_ohm_m2": 25.5, "resistivity_times_mean_free_path_along_worst_axis_1e-16_ohm_m2": 46.6}, "structure": {"cell": {"a": 6.925, "b": 4.835, "c": 8.674}, "sites": [["Lu", "4c", 0.0153, 0.25, 0.1779], ["Lu", "4c", 0.1483, 0.25, 0.5784], ["Au", "4c", 0.2429, 0.25, 0.9007]], "relaxed_in": "r²SCAN", "starting_structure": "a calculated one from the Materials Project"}, "ground_state": {"method": "r²SCAN", "program": "dft", "energy_above_hull_meV_per_atom": 0, "magnetic_order": "none"}, "notes_on_the_results": {"notes": ["The plasma frequency is 2.74 eV along b, 2.03 along c and 1.72 along a, with a root mean square of 2.21. On their own k-mesh, these sums have 0.48 states per eV and atom at the Fermi level.", "The resistivity times λ is 25.5 × 10⁻¹⁶ Ω m² along b, 37.7 along c and 46.6 along a, with a harmonic mean of 34.4."]}, "run_times": {"this_property": ["r²SCAN single point with band energies, 8 runs (12 atoms, 144 k-points): from 15 s (bands at 54 k-points) to 56 s (bands at 320 k-points) on 16 vCPUs (AMD EPYC), summing to 4.7 min.", "BoltzTraP2, band interpolation and Boltzmann transport, 4 runs (12 atoms): from 2 s (8 bands, 54 irreducible k-points) to 4 s (8 bands, 840 irreducible k-points) on 4 vCPUs (AMD EPYC), summing to 11 s.", "Together these used 76 vCPU-minutes."]}}